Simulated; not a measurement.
{"formula": "Ca4Au3", "space_group": "R-3m", "property": "relaxed structure and formation energy", "method": {"name": "r²SCAN", "program": "our DFT code", "known_error": "On alloys and other crystals with few anions or none in our tests, it missed measured formation enthalpies by 0.05 eV per atom and volumes by 1.5% on average. Its competing phases and elements may have used any of our builds. Put on one zero, their energies agreed within 0.13 meV per atom in nine of ten, but about one magnetic run in fifty ended in another state."}, "notes": ["A learned potential took the relaxation's first steps, and DFT finished it. No distortion of lower symmetry was looked for, except any that an order of spins or orbitals brings, so the crystal may be unstable against one.", "The values with spin–orbit coupling rest on a further run, with no atom moved. All the others leave it out. In our tests on six compounds, our DFT code and VASP differed by 0.01 eV per atom on average in the coupling's effect on the formation energy.", "The hull is built from a list of measured and predicted phases of these elements, in the same method. Most of those were relaxed by a learned potential and then loosely by DFT, which in a few left the potential's cell as it was.", "In our tests the cohesive energies of 22 transition metals missed by 0.4 eV per atom on average, and a compound carries its elements' errors in proportion.", "The states at the Fermi level are averaged over about 0.1 eV.", "A label such as Ca1 counts that element's sites, in the structure's order.", "The formation energy is relative to fcc Ca and fcc Au.", "Our list of phases has no other structure of this formula, so none was compared."], "values": {"formation_energy_eV_per_atom": -0.72, "energy_above_hull_meV_per_atom": 58, "cohesive_energy_eV_per_atom": 3.38, "band_gap_eV": 0.0, "states_at_fermi_level_per_eV_per_atom": 0.82, "unenhanced_sommerfeld_coefficient_mJ_per_K2_per_mol_of_atoms": 1.94, "density_g_per_cm3": 6.71, "volume_Å3_per_atom": 26.57, "magnetic_order": "none", "formation_energy_with_spin_orbit_eV_per_atom": -0.738, "band_gap_with_spin_orbit_eV": 0.0, "states_at_fermi_level_with_spin_orbit_per_eV_per_atom": 0.73, "dimensions_of_bonding": 3, "is_polar": false, "nearest_neighbours_Å": {"Ca–Au": 3.09}, "neighbours": {"Ca1": "5 Au (3 at 3.09, 1 at 3.10 and 1 at 3.12 Å) and 6 Ca (3 at 3.60 and 3 at 3.61 Å)", "Ca2": "7 Au (3 at 3.10, 3 at 3.13 and 1 at 3.15 Å) and 6 Ca (3 at 3.57 and 3 at 3.60 Å)", "Au1": "8 Ca (6 at 3.10 and 2 at 3.12 Å) [cube]", "Au2": "8 Ca at 3.09 to 3.15 Å"}, "shortest_distances_of_other_pairs_Å": {"Au–Au": 3.62}, "lowest_mixture_of_other_formulas": [{"formula": "Ca5Au4", "space_group": "P2_1/c", "share_of_atoms": 0.643, "formation_energy_eV_per_atom": -0.795, "structure_is_from": "the Materials Project"}, {"formula": "Ca3Au2", "space_group": "R-3", "share_of_atoms": 0.357, "formation_energy_eV_per_atom": -0.747, "structure_is_by_analogy": true}], "energy_above_that_mixture_meV_per_atom": 58}, "structure": {"cell": {"a": 5.072, "c": 25.044}, "sites": [["Ca", "6c", 0, 0, 0.1244], ["Ca", "6c", 0, 0, 0.3741], ["Au", "3a", 0, 0, 0], ["Au", "6c", 0, 0, 0.2482]], "relaxed_in": "r²SCAN", "before_relaxation": {"source": "a calculated one from the Alexandria database", "space_group": "R-3m", "cell": {"a": 5.124, "c": 25.27}, "sites": [["Ca", "6c", 0, 0, 0.1245], ["Ca", "6c", 0, 0, 0.3742], ["Au", "3a", 0, 0, 0], ["Au", "6c", 0, 0, 0.2475]]}}, "notes_on_the_results": {"notes": ["The relaxed crystal is itself among the listed phases, one from Alexandria.", "No lower state came from starting with parallel or opposed spins."]}, "run_times": {"relaxation_and_ground_state": ["The learned potential PET-MAD, first guess at the structure, which DFT may not use (7 atoms): 14 s on 4 vCPUs (Intel Xeon).", "Our DFT code, r²SCAN single point, 11 runs: from 7 s (7 atoms, 196 k-points, light settings) to 32 s (14 atoms, 98 k-points, spin-polarised, light settings) on 4 vCPUs, summing to 2.9 min.", "Our DFT code, r²SCAN relaxation (7 atoms, 242 k-points, 4 steps): 12 s on 4 vCPUs (Intel Xeon).", "Our DFT code, r²SCAN single point with band energies (7 atoms, 256 k-points, bands at 150 k-points): 8 s on 16 vCPUs (AMD EPYC).", "Our DFT code, r²SCAN single point with density of states (7 atoms, 108 k-points, 864-point k-mesh for the density of states): 23 s on 4 vCPUs (AMD EPYC).", "Our DFT code, r²SCAN+SOC single point with density of states (7 atoms, 108 k-points, 864-point k-mesh for the density of states): 16 s on 16 vCPUs (AMD EPYC).", "Together these used 21 vCPU-minutes."]}}